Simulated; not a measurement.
{"formula": "Y2MoO6", "space_group": "I4_1/acd", "property": "lattice thermal conductivity", "of": {"temperature_K": 600}, "method": {"name": "the phonons' Boltzmann equation with three-phonon, four-phonon and isotope scattering, and wave-like tunnelling between branches, on forces from r²SCAN", "program": "The DFT code, phono3py 4.13 and FourPhonon 1.3, with our own scripts for the force constants", "known_error": "In our tests near 300 K, some in PBEsol, crystals that were too anharmonic for this method or had imaginary modes came out at 0.3 to 4 times the measured value."}, "notes": ["The crystal is taken as perfectly ordered, and any mixing of its elements on one kind of site, as in a solid solution, would usually lower the conductivity, and greatly if their masses differ widely.", "An element's sites are numbered in the order in which the structure lists them.", "Wavevectors q are in the reciprocal axes of the conventional cell.", "The remaining notes are on the crystal's structure and ground state.", "The gap in r²SCAN is typically 20 to 30% too narrow, by our tests."], "caution": "Some of these results are doubtful; see the notes after them.", "structure": {"origin_choice": 2, "cell": {"a": 5.474, "c": 30.93}, "sites": [["Y", "16d", 0, 0.25, 0.0366], ["Mo", "8a", 0, 0.25, 0.375], ["O", "16e", 0.2424, 0, 0.25], ["O", "32g", 0.1738, 0.0716, 0.8377]], "relaxed_in": "r²SCAN", "starting_structure": "a guess, made by putting other elements into another crystal's structure, and relaxing or resizing it with learned potentials"}, "values": {"conductivity_W_per_m_K": null}, "ground_state": {"method": "r²SCAN", "program": "dft", "energy_above_hull_meV_per_atom": 18, "magnetic_order": "none"}, "notes_on_the_results": {"notes": ["The conductivity isn't settled, since at 600 K the calculated widths of its phonons are on average 8.9% of their frequencies, and we trust this perturbation theory only up to 8%. The fitted force constants give no imaginary phonon.", "The solution itself came to 1.74 W/(m K), as a mean over directions. That and the figures below may be far off, and count as no values. In our tests, crystals that were too anharmonic mostly came out at 0.4 to 0.9 times their measured conductivities, but CuI at 4 times. The force constants were fitted to the forces in 40 randomly displaced supercells, with Born charges found by perturbation theory with r²SCAN.", "By direction, the solution came to 2.09 W/(m K) in the plane of a and b, and 1.03 along c.", "The heat capacity is 2.97 MJ/(m³ K). In displacements as large as classical thermal motion's, the cubic forces are 19% of the harmonic ones. The strongest bonds set that figure, which says little of a loosely held atom. Over all the modes, most of which carry little heat, the phonons' widths are on average 8.9% of their frequencies. Four-phonon collisions make 15% of the scattering of those that carry the heat.", "Half of the heat is carried by phonons below 235 cm⁻¹, and nine tenths below 555, in a spectrum that reaches 915 and whose widest gap runs from 615 to 736. Half is carried by free paths of over 0.79 nm, in modes that hold 10% of the heat capacity. Half is carried by phonons that are faster than 2.6 km/s, and half by those that live longer than 0.32 ps. These medians follow whichever modes still carry the heat, so more scattering can raise them. Those figures are of the mean over directions. In the worst one, half of the heat is carried by modes that hold 0.21% of the heat capacity, and the carriers' velocities have a median component that way of 2.5 km/s, and their lifetimes a median of 1.2 ps. In the best, those are 7.5%, 2.0 km/s and 0.29 ps.", "By frequency, in steps of 100 cm⁻¹ from zero, the shares of the heat are 29, 16, 12, 11, 15, 10, 0 and 3%, with 3% above 800. By branch, counted from the lowest at each wavevector, the first 6 carry 5, 6, 5, 4, 3 and 1%, and the other 102 together 76%.", "These are the 8 modes with the largest shares of the heat on this mesh of 150 wavevectors, each with its number of equivalent wavevectors, its frequency, speed and lifetime, and their joint share: branch 3 at q = (0, 0, 1/3), ×2, 25 cm⁻¹, 6.9 km/s, 7.9 ps, 2.0%; branch 2 at q = (1/5, 0, 2/3), ×8, 45 cm⁻¹, 3.4 km/s, 1.7 ps, 1.8%; branch 1 at q = (1/5, 0, 1/3), ×8, 34 cm⁻¹, 3.4 km/s, 1.2 ps, 1.6%; branch 2 at q = (1/5, 0, 1/3), ×8, 35 cm⁻¹, 2.7 km/s, 1.6 ps, 1.6%; branch 5 at q = (0, 0, 2/3), ×2, 50 cm⁻¹, 6.8 km/s, 3.5 ps, 1.2%; branch 1 at q = (1/5, 0, 2/3), ×8, 39 cm⁻¹, 2.8 km/s, 1.5 ps, 1.2%; branch 2 at q = (1/5, 0, 0), ×4, 34 cm⁻¹, 2.7 km/s, 1.7 ps, 0.9%; branch 4 at q = (1/5, 0, 1/3), ×8, 66 cm⁻¹, 3.3 km/s, 0.66 ps, 0.8%. The modes nearest Γ also stand for the longer waves that the mesh misses, so their shares, and those of the lowest frequencies, depend on the mesh. The four-phonon rates are sampled at random, so the lifetime and share of a mode that is scattered mostly that way can be far off.", "It would be 16% higher without four-phonon scattering, the same with one isotope of each element, and the same by relaxation times, which treat every collision as resisting the flow. Tunnelling between modes gives 47% of it, or 0.81 W/(m K), which is left out of the shares of the heat above. In grains of 100 nm, whose walls scatter every phonon, it is 1.72 W/(m K), or 99% as much. That includes 0.81 W/(m K) of tunnelling, which was calculated again with the walls' scattering added to the modes' widths. Of the heat in those grains, tunnelling aside, half is carried below 237 cm⁻¹ and nine tenths below 555, and the lowest three branches carry 15%. With tunnelling, the conductivity within such a grain is 2.07 W/(m K) along a, 2.07 along b and 1.03 along c. Tunnelling isn't calculated again for the mean values without four-phonon scattering and with one isotope of each element, but is held at 0.81 W/(m K).", "By the fitted force constants, the lowest optical mode at Γ is 29 cm⁻¹, moving the atoms mostly perpendicular to c, with 39% of its kinetic energy on Mo, 35% on Y and 27% on O (20% on O2); and the lowest mode of the waves that double the cell, at the zone-boundary point q = (0, 0, 1), is 21 cm⁻¹, moving the atoms mostly perpendicular to c, with 43% of its kinetic energy on Y, 31% on Mo and 26% on O (18% on O2). Under 40 cm⁻¹ the fit can be off by tens of cm⁻¹, and can hide a weak instability. A mode can be low because its atoms are heavy, so these shares needn't show which atom is held most loosely.", "At 600 K its phonons are strongly damped. Heat then also shifts their frequencies, which is left out, and can change the value by a third or more.", "A separate calculation of its harmonic spectrum, by frozen waves, found no imaginary mode at its own wavevectors.", "The remaining notes are on the crystal's structure and ground state.", "The crystal lies 18 meV per atom above another structure of this formula, a measured one (COD 1533443) in space group C2/c."]}, "run_times": {"this_property": ["Drawing of randomly displaced supercells: 3 s on 4 vCPUs (AMD EPYC).", "r²SCAN single point, 44 runs: from 11 s (108 atoms, 2 k-points) to 2.0 min (180 atoms, 3 k-points) on 16 vCPUs, summing to 20 min.", "r²SCAN DFPT permittivity and Born charges with their ground state (36 atoms, 49 k-points, further k-points of its own for the field's response): 32 s on 16 vCPUs (AMD EPYC).", "phono3py and FourPhonon, phonon Boltzmann transport with three-phonon scattering and randomly sampled four-phonon processes, after a fit of force constants to given forces (36 atoms, 150 three-phonon q-points): 6.2 min on 16 vCPUs (AMD EPYC).", "Together these used 7.1 vCPU-hours."]}}